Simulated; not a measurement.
{"formula": "C6H16Br2GeP2", "space_group": "C2/c", "property": "electric field gradients and quadrupole couplings", "method": {"name": "r²SCAN+rVV10", "program": "dft", "known_error": "In our tests on 74 crystals, 83 quadrupole couplings of various elements lay typically 10% from the measured ones, and within 25% four times in five, though small ones can be far off."}, "notes": ["The gradients are for atoms at rest. Vzz is the tensor's principal value of largest size. A coupling is the size of eQVzz/h, for the isotope's tabulated quadrupole moment Q (Stone, IAEA, INDC(NDS)-0833, 2021). A site's number counts its element's sites in the structure's order.", "Our tests had no ²H. Where water or a CH₃, NH₃ or NH₄ group turns, a measured coupling is an average, and can be far smaller.", "The remaining notes are on the crystal's structure and ground state.", "In a crystal of molecules, the gap in r²SCAN+rVV10 was typically 35 to 45% narrower than by G₀W₀ in our tests."], "caution": "Some of these results are doubtful; see the notes after them.", "values": {"sites": {"Ge": {"Vzz_1e21_V_per_m2": -14.4, "asymmetry": 0.99, "isotope": "73Ge", "quadrupole_coupling_size_MHz": 68.5, "highest_NQR_line_MHz": 10.4}, "C1": {"Vzz_1e21_V_per_m2": 1.29, "asymmetry": 0.19}, "C2": {"Vzz_1e21_V_per_m2": -1.08, "asymmetry": 0.91}, "C3": {"Vzz_1e21_V_per_m2": 1.19, "asymmetry": 0.25}, "P": {"Vzz_1e21_V_per_m2": -3.64, "asymmetry": 0.16}, "H1": {"Vzz_1e21_V_per_m2": 2.76, "asymmetry": 0.02, "isotope": "2H", "quadrupole_coupling_size_MHz": 0.19, "highest_NQR_line_MHz": 0.144}, "H2": {"Vzz_1e21_V_per_m2": 2.79, "asymmetry": 0.04, "isotope": "2H", "quadrupole_coupling_size_MHz": 0.193, "highest_NQR_line_MHz": 0.146}, "H3": {"Vzz_1e21_V_per_m2": 2.72, "asymmetry": 0.02, "isotope": "2H", "quadrupole_coupling_size_MHz": 0.188, "highest_NQR_line_MHz": 0.142}, "H4": {"Vzz_1e21_V_per_m2": 2.65, "asymmetry": 0.02, "isotope": "2H", "quadrupole_coupling_size_MHz": 0.183, "highest_NQR_line_MHz": 0.138}, "H5": {"Vzz_1e21_V_per_m2": 2.79, "asymmetry": 0.01, "isotope": "2H", "quadrupole_coupling_size_MHz": 0.193, "highest_NQR_line_MHz": 0.145}, "H6": {"Vzz_1e21_V_per_m2": 2.65, "asymmetry": 0.03, "isotope": "2H", "quadrupole_coupling_size_MHz": 0.183, "highest_NQR_line_MHz": 0.138}, "H7": {"Vzz_1e21_V_per_m2": 2.74, "asymmetry": 0.01, "isotope": "2H", "quadrupole_coupling_size_MHz": 0.189, "highest_NQR_line_MHz": 0.142}, "H8": {"Vzz_1e21_V_per_m2": 2.74, "asymmetry": 0.01, "isotope": "2H", "quadrupole_coupling_size_MHz": 0.189, "highest_NQR_line_MHz": 0.142}, "Br": {"Vzz_1e21_V_per_m2": 20.4, "asymmetry": 0.05, "Vzz_axis": "towards a neighbouring Ge", "isotope": "79Br", "quadrupole_coupling_size_MHz": 153, "highest_NQR_line_MHz": 76.3}}}, "structure": {"cell": {"a": 9.603, "b": 10.838, "c": 12.281, "beta": 110.15}, "sites": [["Ge", "4e", 0, 0.0194, 0.25], ["C", "8f", 0.0323, 0.2195, 0.0239], ["C", "8f", 0.0783, 0.3321, 0.2473], ["C", "8f", 0.1915, 0.3177, 0.7925], ["P", "8f", 0.1111, 0.1913, 0.1777], ["H", "8f", 0.049, 0.1382, 0.9774], ["H", "8f", 0.0856, 0.2394, 0.5004], ["H", "8f", 0.0894, 0.2993, 0.0044], ["H", "8f", 0.0957, 0.4108, 0.1974], ["H", "8f", 0.1338, 0.3341, 0.7005], ["H", "8f", 0.1617, 0.3368, 0.3345], ["H", "8f", 0.1551, 0.2307, 0.819], ["H", "8f", 0.1696, 0.3932, 0.8434], ["Br", "8f", 0.2481, 0.0364, 0.4455]], "relaxed_in": "r²SCAN+rVV10", "starting_structure": "a measured one from the Crystallography Open Database"}, "ground_state": {"method": "r²SCAN+rVV10", "program": "dft", "energy_above_hull_meV_per_atom": 23, "magnetic_order": "none"}, "notes_on_the_results": {"notes": ["Among the atoms of Br, Vzz lies along 2 different directions.", "By Löwdin's projections, Br's p orbital along the axis of Vzz holds 1.70 electrons, and the two across it 1.93 each on average. These counts move charge from anions to cations, so they compare only between sites with like neighbours, and to about 0.03 electron. In our tests such counts followed large changes of a gradient, but not always those of about 10%.", "Where the asymmetry is near 1, Vzz's sign and axis say little."]}, "run_times": {"this_property": ["r²SCAN+rVV10 single point with electric field gradients (54 atoms, 75 k-points): 15 s on 16 vCPUs (AMD EPYC).", "r²SCAN+rVV10 single point (54 atoms, 75 k-points): 26 s on 16 vCPUs (AMD EPYC).", "Together these used 11 vCPU-minutes."]}}